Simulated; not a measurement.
{"film": "amorphous silicon oxycarbide with 9% C and no H", "guest": "Sb", "method": "Plane-wave PAW DFT in our DFT code, at Γ, in fixed periodic cells with one added atom of the guest. Many starts were proposed by a learned potential, and r²SCAN found every structure here, with a cutoff of 330 eV, coarse grids and a held total spin. Energies are single points at those structures, with a free spin and the program's search for lower electronic states, in r²SCAN, r²SCAN+rVV10 and PBEsol at 570 eV, and in HSE06 and DD-PBE0 at 510 eV. (The cutoffs are smooth, and the program's warnings quote their upper ends, 10% higher.) Another method may prefer another site, spin or path than r²SCAN's. DD-PBE0 is PBE0 with 1/ε∞ of exact exchange, here 0.39. A full shell with a wide gap was tested for a magnetic state only in r²SCAN. There is no spin–orbit coupling, and no thermal or zero-point term. A cell's highest filled and lowest empty Kohn–Sham levels are given where they lie at the guest, shifted for its images, which can put them outside the gap.", "cells": "The film is modelled by 5 periodic cells, with no surface, which were chosen from 12 for a low energy and a wide gap. Each was built from chosen groups, with no dangling bond, by Wooten, Winer and Weaire's bond switching on our own rough springs, at a chosen 2.3 g/cm³, so its chemistry is assumed, and a deposited film has more defects. The learned potential PET-MAD-S 1.6 then relaxed each, with or without a brief anneal, and kept whichever of 50 or more local disturbances lowered it, and r²SCAN+rVV10 relaxed it to zero stress. This record uses 3 of them.", "check_against_measurements": "We found no measured energy of solution or charge level to check these against. Ten ions' bonds in silica, two silicate glasses and As₂Se₃ were a mean of 3.7% from those in X-ray absorption, and mostly too long, which missed our mark of 3%. The measured ions have compensating charges nearby, which these lack, and six are in a glass of another composition.", "known_errors": "Cells scatter by a median 0.14 eV, and in 10 trials another seed's first search moved the stablest energy by a mean of 0.15 eV (each about 6% of a typical one), and at worst by 0.65 eV. In cells four times as large, 9 energies at charge +1 moved by a mean of 0.02 eV (about 1%), 16 at +2 by 0.10 eV (2%), and 10 at higher charges by 0.25 eV (5%), and at worst by 0.53 eV. About a tenth of charged sites have a potential that is centred away from the guest, and can be further off. VASP's r²SCAN, at the same structures, differed from 21 energies of solution by a mean of 0.04 eV (1.5%). A search twice as hard found a site over 0.1 eV lower for 16 of 81 charges, and ended that much higher for 3. Real films have rarer and deeper sites, and other defects, than a few small cells do, and their density may differ.", "film_alone": {"atoms_in_a_cell": {"Si": 42, "C": 10, "O": 64}, "density_g_per_cm3": 2.38, "r²SCAN_permittivity_at_Γ_as_a_median_of_three_cells": {"static": 4.67, "optical": 2.57}, "gap_at_Γ_eV": {"r²SCAN": 5.34, "r²SCAN+rVV10": 5.29, "PBEsol": 4.69, "HSE06": 6.15, "DD-PBE0": 8.11}}, "definitions": "An energy of solution is that of moving one atom from its own crystal (rhombohedral Sb, relaxed in each semilocal method on a dense mesh), or from the vacuum, to the lowest site found in a cell. Any electrons go to or from the middle of that method's gap. A real contact sets another Fermi level, and each eV higher adds the charge × 1 eV, so a negative energy needn't mean that the metal dissolves. A charge is the whole cell's, and needn't be the guest's oxidation state. Its images are corrected by Kumagai and Oba's scheme. Charges from −1 to +3 were tried. A learned potential relaxed over 100 starts in a cell, in its voids and its bonds, and at each charge r²SCAN relaxed the lowest few and some others. The guest replaces no atom, so a slow reaction with the film could end lower. A charge has values only if r²SCAN leaves no loose electron, hole or spin in the film in at least half of the cells, though the film's own bonds may take up or give a pair of electrons. A level under 0 or over the gap lies in a band. Two of the film's atoms count as bonded up to 0.33 Å over their covalent radii's sum, unless both are Si, Ge, B or P and they share two or more N, O or C neighbours. A bond is listed as broken or made only if their distance also changes by over 0.5 Å, and a metal's contacts with metals, Si or Ge aren't listed.", "stablest_charge_at_mid-gap": {"r²SCAN": "0", "r²SCAN+rVV10": "0", "PBEsol": "0", "HSE06": "0", "DD-PBE0": "0"}, "its_mean_energy_of_solution_eV": {"from_its_crystal": {"r²SCAN": 1.67, "r²SCAN+rVV10": 1.58, "PBEsol": 1.96}, "from_the_free_atom": {"r²SCAN": -0.87, "r²SCAN+rVV10": -1.21, "PBEsol": -1.14, "HSE06": -0.73, "DD-PBE0": -0.75}}, "references'_moments_μB": {"the_free_atom": 3.0}, "mean_charge_levels_over_the_valence_edge_eV": {"r²SCAN": {"+3/+2": 0.03, "+2/+1": 1.41, "+1/0": 1.88, "0/−1": 3.47}, "r²SCAN+rVV10": {"+3/+2": 0.05, "+2/+1": 1.35, "+1/0": 1.91, "0/−1": 3.48}, "PBEsol": {"+3/+2": 0.12, "+2/+1": 0.95, "+1/0": 2.0, "0/−1": 3.32}, "HSE06": {"+3/+2": 0.59, "+2/+1": 2.01, "+1/0": 2.45, "0/−1": 4.11}, "DD-PBE0": {"+3/+2": 1.55, "+2/+1": 3.06, "+1/0": 3.42, "0/−1": 5.26}}, "methods_agree_on": {"the_stablest_charge": true, "the_sign_from_its_crystal": true, "the_sign_from_the_free_atom": true}, "by_charge": {"−1": {"mean_from_its_crystal_eV": {"r²SCAN": 2.47, "r²SCAN+rVV10": 2.41, "PBEsol": 2.93}, "mean_from_the_free_atom_eV": {"r²SCAN": -0.07, "r²SCAN+rVV10": -0.38, "PBEsol": -0.17, "HSE06": 0.31, "DD-PBE0": 0.45}, "r²SCAN_lowest_sites": {"cell 1": {"from_its_crystal_eV": 2.87, "charge_correction_in_that_eV": 0.36, "film's_bonds_changed": {"broken": {"Si–O": 1}}, "neighbours_Å": "O 2.12, Si 2.51", "guest's_Bader_charge_e": 0.22, "cell's_moment_μB": 0, "highest_filled_level": {"over_the_film's_valence_edge_eV": 4.57, "share_on_the_guest": 0.66}, "lowest_empty_level": {"over_the_film's_valence_edge_eV": 6.06, "share_on_the_guest": 0.41}, "atoms_within_3.6_Å_of_the_guest_xyz": "O 1.18 1.64 0.65; Si -1.48 0.50 1.96; Si 1.97 1.28 2.00; O -1.19 2.42 -1.84; O -1.13 -0.66 3.10; O 2.93 -0.03 1.90; O -3.08 0.22 1.72"}, "cell 2": {"from_its_crystal_eV": 2.14, "charge_correction_in_that_eV": 0.19, "film's_bonds_changed": {"broken": {"Si–C": 1}}, "neighbours_Å": "Si 2.57", "guest's_Bader_charge_e": 0.1, "cell's_moment_μB": 2.0, "guest's_Hirshfeld_moment_μB": 1.72, "lowest_empty_level": {"over_the_film's_valence_edge_eV": 4.15, "share_on_the_guest": 0.79}, "atoms_within_3.6_Å_of_the_guest_xyz": "Si -0.18 0.37 -2.54; O -1.72 0.90 -2.76; O 3.12 -1.49 -0.79; O 0.72 1.64 -3.06; O 0.03 -1.01 -3.40"}, "cell 3": {"from_its_crystal_eV": 2.4, "charge_correction_in_that_eV": 0.32, "film's_bonds_changed": {"broken": {"Si–O": 1}, "made": {"Si–O": 1}}, "neighbours_Å": "Si 2.55", "guest's_Bader_charge_e": 0.04, "cell's_moment_μB": 2.0, "guest's_Hirshfeld_moment_μB": 1.74, "highest_filled_level": {"over_the_film's_valence_edge_eV": 2.46, "share_on_the_guest": 0.83}, "lowest_empty_level": {"over_the_film's_valence_edge_eV": 4.54, "share_on_the_guest": 0.76}, "atoms_within_3.6_Å_of_the_guest_xyz": "Si 1.37 2.14 -0.18; O 0.45 3.37 0.31; O 1.86 2.31 -1.74; O 2.75 2.01 0.71; O -1.33 -3.02 1.14"}}}, "0": {"mean_from_its_crystal_eV": {"r²SCAN": 1.67, "r²SCAN+rVV10": 1.58, "PBEsol": 1.96}, "mean_from_the_free_atom_eV": {"r²SCAN": -0.87, "r²SCAN+rVV10": -1.21, "PBEsol": -1.14, "HSE06": -0.73, "DD-PBE0": -0.75}, "r²SCAN_lowest_sites": {"cell 1": {"from_its_crystal_eV": 1.53, "film's_bonds_changed": {"broken": {"Si–O": 1}}, "neighbours_Å": "O 2.01, Si 2.58", "guest's_Bader_charge_e": 0.75, "cell's_moment_μB": 1.0, "guest's_Hirshfeld_moment_μB": 0.77, "highest_filled_level": {"over_the_film's_valence_edge_eV": 2.03, "share_on_the_guest": 0.69}, "lowest_empty_level": {"over_the_film's_valence_edge_eV": 3.77, "share_on_the_guest": 0.67}, "atoms_within_3.6_Å_of_the_guest_xyz": "O 1.21 1.46 0.67; Si -1.56 0.47 2.01; O -1.22 2.23 -1.79; Si 2.02 1.20 2.05; O -1.16 -0.76 3.03; O 2.91 -0.16 1.90; O -3.10 0.21 1.62"}, "cell 2": {"from_its_crystal_eV": 1.9, "film's_bonds_changed": {"broken": {"Si–O": 1}}, "neighbours_Å": "O 1.97, Si 2.61", "guest's_Bader_charge_e": 0.79, "cell's_moment_μB": 1.0, "guest's_Hirshfeld_moment_μB": 0.79, "highest_filled_level": {"over_the_film's_valence_edge_eV": 1.91, "share_on_the_guest": 0.7}, "lowest_empty_level": {"over_the_film's_valence_edge_eV": 3.64, "share_on_the_guest": 0.68}, "atoms_within_3.6_Å_of_the_guest_xyz": "O -0.74 1.60 0.86; Si -0.55 0.44 -2.51; O 1.02 0.18 -3.04; Si -1.93 2.58 0.42; O 1.82 2.73 -1.30"}, "cell 3": {"from_its_crystal_eV": 1.57, "film's_bonds_changed": {"broken": {"Si–O": 1}}, "neighbours_Å": "O 2.00, Si 2.56", "guest's_Bader_charge_e": 0.73, "cell's_moment_μB": 1.0, "guest's_Hirshfeld_moment_μB": 0.83, "highest_filled_level": {"over_the_film's_valence_edge_eV": 1.79, "share_on_the_guest": 0.77}, "lowest_empty_level": {"over_the_film's_valence_edge_eV": 3.62, "share_on_the_guest": 0.74}, "atoms_within_3.6_Å_of_the_guest_xyz": "O 0.15 -1.99 -0.08; Si -1.59 -0.47 1.95; Si 1.27 -2.78 0.74; O -3.07 -0.66 1.24; O -1.56 0.75 3.04; O 1.29 -2.36 2.30; O -1.31 -1.85 2.78; O -2.96 1.86 0.84"}}}, "+1": {"mean_from_its_crystal_eV": {"r²SCAN": 2.46, "r²SCAN+rVV10": 2.31, "PBEsol": 2.3}, "mean_from_the_free_atom_eV": {"r²SCAN": -0.08, "r²SCAN+rVV10": -0.48, "PBEsol": -0.8, "HSE06": -0.11, "DD-PBE0": -0.11}, "r²SCAN_lowest_sites": {"cell 1": {"from_its_crystal_eV": 2.49, "charge_correction_in_that_eV": 0.35, "film's_bonds_changed": {"broken": {"Si–O": 1}}, "neighbours_Å": "O 1.94, O 2.35, Si 2.67", "guest's_Bader_charge_e": 1.27, "cell's_moment_μB": 0, "highest_filled_level": {"over_the_film's_valence_edge_eV": -0.34, "share_on_the_guest": 0.35}, "lowest_empty_level": {"over_the_film's_valence_edge_eV": 2.24, "share_on_the_guest": 0.6}, "atoms_within_3.6_Å_of_the_guest_xyz": "O 1.40 1.05 0.84; O -0.99 1.61 -1.39; Si -1.47 0.15 2.22; Si 2.20 0.76 2.26; Si -1.85 0.92 -2.68; O -2.97 -0.13 1.75; O -2.17 2.63 0.59; O -1.03 -1.14 3.12; Si -1.39 3.16 -0.73"}, "cell 2": {"from_its_crystal_eV": 2.9, "charge_correction_in_that_eV": 0.32, "film's_bonds_changed": {"broken": {"Si–O": 1}}, "neighbours_Å": "O 1.92, O 2.33, Si 2.62", "guest's_Bader_charge_e": 1.33, "cell's_moment_μB": 0, "lowest_empty_level": {"over_the_film's_valence_edge_eV": 2.28, "share_on_the_guest": 0.59}, "atoms_within_3.6_Å_of_the_guest_xyz": "O -1.28 0.94 1.07; O 1.06 1.83 -0.99; Si -1.22 -0.31 -2.30; O 0.37 -0.60 -2.76; Si -2.60 1.83 0.69; O 2.85 0.05 -1.87; Si 2.22 1.47 -2.22; O -2.41 2.41 -0.81"}, "cell 3": {"from_its_crystal_eV": 1.98, "charge_correction_in_that_eV": 0.28, "film's_bonds_changed": {"broken": {"Si–C": 2}, "made": {"Si–O": 2}}, "neighbours_Å": "C 2.19, C 2.45, Si 2.50", "guest's_Bader_charge_e": 0.92, "cell's_moment_μB": 0, "highest_filled_level": {"over_the_film's_valence_edge_eV": -0.09, "share_on_the_guest": 0.4}, "lowest_empty_level": {"over_the_film's_valence_edge_eV": 3.56, "share_on_the_guest": 0.42}, "atoms_within_3.6_Å_of_the_guest_xyz": "C -0.21 1.93 1.01; C -2.39 -0.28 0.47; Si 0.38 -1.01 2.26; O -1.74 1.66 -1.38; Si -2.66 0.26 -1.30; O -0.88 -2.31 1.82; Si -1.55 2.66 -0.08; O 2.38 2.07 -0.19; O -2.01 -0.89 -2.30; Si 1.45 2.73 0.98; Si -0.65 1.58 2.81; O 0.03 0.16 3.33; Si -2.55 -1.93 1.22; O 1.71 -2.98 0.26"}}}, "+2": {"mean_from_its_crystal_eV": {"r²SCAN": 3.71, "r²SCAN+rVV10": 3.6, "PBEsol": 3.7}, "mean_from_the_free_atom_eV": {"r²SCAN": 1.17, "r²SCAN+rVV10": 0.81, "PBEsol": 0.6, "HSE06": 0.96, "DD-PBE0": 0.88}, "r²SCAN_lowest_sites": {"cell 1": {"from_its_crystal_eV": 4.24, "charge_correction_in_that_eV": 1.22, "film's_bonds_changed": {"broken": {"Si–O": 1}, "made": {"Si–O": 1}}, "neighbours_Å": "O 1.96, O 2.32", "guest's_Bader_charge_e": 1.45, "cell's_moment_μB": 1.0, "guest's_Hirshfeld_moment_μB": 0.75, "highest_filled_level": {"over_the_film's_valence_edge_eV": 0.37, "share_on_the_guest": 0.67}, "lowest_empty_level": {"over_the_film's_valence_edge_eV": 2.16, "share_on_the_guest": 0.62}, "atoms_within_3.6_Å_of_the_guest_xyz": "O 0.82 1.76 -0.23; O 0.23 0.26 2.29; O 2.54 0.19 1.35; O 1.23 -1.19 -2.44; O -2.52 1.57 0.75; Si 0.15 3.23 0.04; Si 1.77 -0.14 2.72; O -0.95 -2.61 -2.21; O -1.25 3.26 -0.88"}, "cell 2": {"from_its_crystal_eV": 3.81, "charge_correction_in_that_eV": 0.98, "film's_bonds_changed": {"broken": {"Si–O": 2}, "made": {"Si–O": 1}}, "neighbours_Å": "O 1.93, O 2.21", "guest's_Bader_charge_e": 1.45, "cell's_moment_μB": 1.0, "guest's_Hirshfeld_moment_μB": 0.84, "highest_filled_level": {"over_the_film's_valence_edge_eV": -0.04, "share_on_the_guest": 0.76}, "lowest_empty_level": {"over_the_film's_valence_edge_eV": 1.9, "share_on_the_guest": 0.77}, "atoms_within_3.6_Å_of_the_guest_xyz": "O -0.89 0.10 -1.71; O 1.32 -1.52 -0.91; O 1.45 -1.97 1.54; Si 1.92 -2.67 0.17; Si -0.53 0.13 -3.31; Si 1.52 -1.61 -2.60; O 1.04 -0.27 -3.28"}, "cell 3": {"from_its_crystal_eV": 3.08, "charge_correction_in_that_eV": 1.07, "film's_bonds_changed": {"broken": {"Si–O": 2}, "made": {"Si–O": 1}}, "neighbours_Å": "O 1.99, O 2.01", "guest's_Bader_charge_e": 1.41, "cell's_moment_μB": 1.0, "guest's_Hirshfeld_moment_μB": 0.82, "highest_filled_level": {"over_the_film's_valence_edge_eV": 0.74, "share_on_the_guest": 0.74}, "lowest_empty_level": {"over_the_film's_valence_edge_eV": 2.63, "share_on_the_guest": 0.74}, "atoms_within_3.6_Å_of_the_guest_xyz": "O 0.19 0.65 -1.87; O 0.72 1.64 0.92; Si 2.09 2.40 0.72; Si -0.55 1.85 -2.67"}}}, "+3": {"mean_from_its_crystal_eV": {"r²SCAN": 6.35, "r²SCAN+rVV10": 6.2, "PBEsol": 5.93}, "mean_from_the_free_atom_eV": {"r²SCAN": 3.81, "r²SCAN+rVV10": 3.41, "PBEsol": 2.83, "HSE06": 3.44, "DD-PBE0": 3.39}, "r²SCAN_lowest_sites": {"cell 1": {"from_its_crystal_eV": 6.62, "charge_correction_in_that_eV": 2.82, "film's_bonds_changed": {"broken": {"Si–O": 1}, "made": {"Si–O": 1}}, "neighbours_Å": "O 1.89, O 2.17, O 2.20", "guest's_Bader_charge_e": 2.09, "cell's_moment_μB": 0, "lowest_empty_level": {"over_the_film's_valence_edge_eV": 0.58, "share_on_the_guest": 0.59}, "atoms_within_3.6_Å_of_the_guest_xyz": "O 0.56 1.76 -0.37; O -0.08 0.19 2.16; O 1.96 -0.12 0.99; Si 1.44 -0.29 2.59; O 0.93 -1.27 -2.57; O -2.69 1.42 0.56; Si -0.14 3.24 -0.14; O 3.00 -1.41 -0.96"}, "cell 2": {"from_its_crystal_eV": 6.66, "charge_correction_in_that_eV": 2.44, "film's_bonds_changed": {"broken": {"Si–O": 2}, "made": {"Si–O": 1}}, "neighbours_Å": "O 1.89, O 2.27, O 2.38, O 2.48, O 2.50", "guest's_Bader_charge_e": 2.08, "cell's_moment_μB": 0, "lowest_empty_level": {"over_the_film's_valence_edge_eV": 0.96, "share_on_the_guest": 0.58}, "atoms_within_3.6_Å_of_the_guest_xyz": "O 0.18 1.73 -0.75; O -0.78 -1.47 -1.54; O -2.17 0.44 -0.90; O 1.68 -0.65 -1.70; O 2.42 0.60 0.26; Si 2.71 0.62 -1.36; Si -2.24 -0.79 -2.03; O 2.23 -1.86 1.32; Si 0.63 2.19 -2.27; O 0.49 -3.23 -0.08; Si 3.04 -0.44 1.40; O -0.19 1.20 -3.23; Si -0.16 -3.10 -1.56"}, "cell 3": {"from_its_crystal_eV": 5.77, "charge_correction_in_that_eV": 2.77, "film's_bonds_changed": {"broken": {"Si–O": 2}, "made": {"Si–O": 1}}, "neighbours_Å": "O 1.89, O 1.91", "guest's_Bader_charge_e": 2.08, "cell's_moment_μB": 0, "lowest_empty_level": {"over_the_film's_valence_edge_eV": -0.7, "share_on_the_guest": 0.71}, "atoms_within_3.6_Å_of_the_guest_xyz": "O 0.40 0.43 -1.80; O 1.11 1.30 0.86; Si -0.25 1.59 -2.83; Si 2.48 2.15 0.60; O -1.81 1.04 -2.80"}}}}, "run_times": ["the guest's starting places, by geometry alone, 3 runs: 9 to 11 s each on 4 vCPUs (AMD EPYC 9755).", "relaxations with a learned potential, and not DFT, 30 runs (117 atoms): 2 to 23 s each on one shared H100.", "relaxations at each charge, in r²SCAN at the searches' cutoff, in our DFT code, 3 runs (117 atoms): 140 to 177 s each on one H100.", "single points in r²SCAN, then r²SCAN+rVV10, then PBEsol, with the search for lower states, in our DFT code, 18 runs (116 to 117 atoms): 46 to 531 s each on 8 vCPUs (AMD EPYC, AMD EPYC 9755).", "single points in HSE06, then DD-PBE0, with the search for lower states, in our DFT code, 3 runs (116 atoms): 15 to 24 s each on one H200.", "relaxations of the film with the guest taken out, in r²SCAN at the searches' cutoff, in our DFT code, 3 runs (116 atoms): 431 to 1,050 s each on 4 vCPUs (AMD EPYC 9755).", "single points in HSE06, then DD-PBE0, with the search for lower states, in our DFT code, 15 runs (117 atoms): 14 to 39 s each on one H100.", "single points in r²SCAN, with the search for lower states, in our DFT code, 2 runs (116 atoms): 154 to 164 s each on 8 vCPUs (AMD EPYC 9755).", "the free atom in r²SCAN, in our DFT code (1 atoms): 38 s on 8 vCPUs (AMD EPYC).", "the free atom in r²SCAN+rVV10, in our DFT code (1 atoms): 64 s on 8 vCPUs (AMD EPYC).", "the free atom in PBEsol, in our DFT code (1 atoms): 25 s on 8 vCPUs (AMD EPYC).", "the free atom in HSE06, in our DFT code (1 atoms): 30 s on 8 vCPUs (AMD EPYC).", "the free atom in DD-PBE0, in our DFT code (1 atoms): 38 s on 8 vCPUs (AMD EPYC 9755).", "the guest's own crystal, relaxed in r²SCAN, in our DFT code (2 atoms): 23 s on 8 vCPUs (AMD EPYC).", "the guest's own crystal, relaxed in r²SCAN+rVV10, in our DFT code (2 atoms): 21 s on 8 vCPUs (AMD EPYC).", "the guest's own crystal, relaxed in PBEsol, in our DFT code (2 atoms): 15 s on 8 vCPUs (AMD EPYC)."]}